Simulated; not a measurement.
{"formula": "SrGa4O7", "space_group": "C2/c", "property": "Seebeck coefficient against doping and temperature", "of": {"carriers": "holes"}, "method": {"name": "Boltzmann equation at a constant relaxation time, on HSE06's bands with spin–orbit coupling, as our own script fitted them to its levels and r²SCAN's", "program": "The DFT code and BoltzTraP2 26.3.1"}, "notes": ["BoltzTraP2 interpolated the bands from 197 k-points that symmetry leaves distinct, and misses further points near the edges by about 1 meV.", "Each mass is that of one parabolic band with as many holes and the same conductivity or Seebeck coefficient.", "While one sign of carrier conducts, the coefficient depends on how the relaxation time changes with energy, and not on its length. The second set of values has scattering in proportion to the density of states, which in doped crystals missed measurements by more, nearly always falling short, and sometimes had the wrong sign.", "The highest power factor is sought among the dopings of 10¹⁷ to 10²¹ per cm³ that give the coefficient the carriers' own sign, and leave the Fermi level within 0.5 eV of the gap.", "Doping only moves the Fermi level in the static crystal's bands, which is crude at 10²¹ per cm³. Phonon drag and polarons are left out, and whether the crystal can be so doped or so heated isn't calculated.", "The remaining notes are on the crystal's structure and ground state.", "The gap in r²SCAN is typically 20 to 30% too narrow, by our tests."], "caution": "Some of these results are doubtful; see the notes after them.", "structure": {"cell": {"a": 13.488, "b": 9.215, "c": 5.713, "beta": 105.82}, "sites": [["Sr", "4e", 0, 0.1867, 0.25], ["Ga", "8f", 0.1195, 0.4396, 0.7596], ["Ga", "8f", 0.1684, 0.0881, 0.797], ["O", "4e", 0, 0.4651, 0.25], ["O", "8f", 0.1162, 0.0455, 0.0528], ["O", "8f", 0.1205, 0.2576, 0.6466], ["O", "8f", 0.1887, 0.4375, 0.0947]], "relaxed_in": "r²SCAN", "starting_structure": "a measured one from the Crystallography Open Database"}, "values": {"net_doping_per_cm3": [1e+18, 1e+19, 1e+20, 1e+21], "seebeck_coefficient_microvolt_per_K": {"300 K": [691, 492, 293, 83], "600 K": [723, 524, 324, 114], "900 K": [738, 539, 340, 130]}, "seebeck_coefficient_with_scattering_by_density_of_states_microvolt_per_K": {"300 K": [719, 521, 324, 116], "600 K": [754, 555, 355, 140], "900 K": [761, 563, 363, 148]}, "seebeck_coefficient_by_axis_microvolt_per_K": {"best conducting": {"300 K": [692, 494, 294, 83], "600 K": [723, 525, 325, 114], "900 K": [737, 539, 339, 129]}, "second": {"300 K": [636, 437, 238, 49], "600 K": [694, 496, 298, 115], "900 K": [768, 570, 374, 210]}, "third": {"300 K": [635, 437, 238, 51], "600 K": [693, 495, 297, 111], "900 K": [764, 567, 371, 206]}}, "conductivity_over_relaxation_time_1e18_per_ohm_m_s": {"300 K": [0.01, 0.1, 1.0, 9.5], "600 K": [0.0094, 0.094, 0.94, 8.9], "900 K": [0.0088, 0.088, 0.88, 8.2]}, "conductivity_over_relaxation_time_by_axis_1e18_per_ohm_m_s": {"best conducting": {"300 K": [0.03, 0.29, 2.9, 28], "600 K": [0.028, 0.28, 2.8, 26], "900 K": [0.026, 0.26, 2.6, 24]}, "second": {"300 K": [0.00047, 0.0047, 0.044, 0.24], "600 K": [0.00031, 0.0031, 0.03, 0.23], "900 K": [0.00028, 0.0028, 0.028, 0.26]}, "third": {"300 K": [0.00024, 0.0023, 0.022, 0.12], "600 K": [0.00015, 0.0015, 0.015, 0.12], "900 K": [0.00014, 0.0014, 0.014, 0.13]}}, "fermi_level_below_the_valence_band_top_eV": {"300 K": [-0.16, -0.1, -0.03, 0.06], "600 K": [-0.34, -0.23, -0.1, 0.06], "900 K": [-0.54, -0.36, -0.18, 0.04]}, "conductivity_mass_in_electron_masses": {"300 K": [2.8, 2.8, 2.8, 3.0], "600 K": [3.0, 3.0, 3.0, 3.2], "900 K": [3.2, 3.2, 3.2, 3.4]}, "seebeck_mass_in_electron_masses": {"300 K": [4.6, 4.6, 4.5, 2.9], "600 K": [3.0, 2.9, 2.9, 2.1], "900 K": [2.2, 2.2, 2.2, 1.7]}, "highest_power_factor_over_relaxation_time_1e10_W_per_m_K2_s": {"300 K": 11, "600 K": 15, "900 K": 16}, "doping_at_that_power_factor_per_cm3": {"300 K": 3e+20, "600 K": 5e+20, "900 K": 5e+20}, "seebeck_coefficient_at_that_power_factor_microvolt_per_K": {"300 K": 184, "600 K": 187, "900 K": 192}, "gap_of_these_bands_eV": 4.36}, "ground_state": {"method": "r²SCAN", "program": "dft", "energy_above_hull_meV_per_atom": 4, "magnetic_order": "none"}, "notes_on_the_results": {"notes": ["The bands are r²SCAN's, corrected by a fit to HSE06's own levels at 36 k-points. Near the edges the fit misses a point that is left out of it by about 1 meV, on average.", "The bands have a gap of 4.36 eV, against a gap of 3.21 eV in r²SCAN with spin–orbit coupling.", "Within 0.3 eV of their top, the valence bands have maxima at Γ (one valley).", "The values without an axis are for grains of all orientations side by side. In so low a symmetry the axes are the conductivity's principal ones, which are found anew at each doping and temperature. It can conduct under 5% as well along the second and along the third as it does at best, so the coefficient there is of little use."], "on_the_method": {"known_error": "In our only tests with gaps over 1 eV in r²SCAN, on three oxides and TiCoSb, whose gaps reach 2.2 eV, it fell short of all 14 measured coefficients, typically by a third."}}, "run_times": {"this_property": ["r²SCAN+SOC single point with band energies, 5 runs (24 atoms, 32 k-points): from 18 s (bands at 6 k-points) to 59 s (bands at 72 k-points) on 16 vCPUs (AMD EPYC), summing to 3.6 min.", "Gaussian-process model of a hybrid's correction to the bands, 3 runs: 1 to 2 s each on 4 vCPUs (AMD EPYC), summing to 5 s.", "HSE06+SOC single point with band energies, 4 runs (24 atoms, 12 k-points, light settings): from 94 s (bands at 6 k-points) to 2.1 min (bands at 9 k-points) on 32 vCPUs (AMD EPYC), summing to 7.3 min.", "BoltzTraP2, band interpolation and Boltzmann transport (24 atoms, 15 bands, 197 irreducible k-points): 7 s on 4 vCPUs (AMD EPYC).", "BoltzTraP2, band interpolation and search for valleys (24 atoms, 15 bands, 197 irreducible k-points): 2 s on 4 vCPUs (AMD EPYC).", "Together these used 4.9 vCPU-hours."]}}